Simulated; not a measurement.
{"capacitor": "A film of polar (Pca2₁) Hf₀.₅Zr₀.₅O₂ (111), 6 cation planes thick, at the polar bulk's lattice, between Ru(0001) electrodes, with Mo in place of the metal of the electrode's first plane at the top face", "model": "It's a periodic stack at 0 K, which starts as one domain with abrupt, coherent interfaces, though the search may move their outermost anions. One slab of the electrode joins the film's top to the next image's bottom, which shorts the capacitor. The cell's area is 45.3 Å², each plane has 4 of the film's cations, and the electrodes are strained onto it. The alloy is one ordered arrangement, with the same composition in every layer, so its gap can differ from a random alloy's. Unless a change is named, the film starts stoichiometric, with each face ending in a whole plane of O, one for each outermost cation. Its polar axis is at about 55° to its normal. Polarisation is counted from the cubic fluorite's, with every O kept between its two planes of cations.", "method": "Plane-wave PAW DFT in VASP 6.6.1 at 520 eV, with 4 irreducible k-points, Gaussian smearing of 0.15 eV and no spin. For each face the learned potential PET-MAD proposed structures, from a basin-hopping search of the registry and the outermost atoms' places, at one orientation of the electrode. Where it found several low ones, they were ranked by three DFT steps each, in a film of 4 cation planes whose middle was held as in the bulk. The whole stack's atoms and its third cell vector were then relaxed in r²SCAN+rVV10, with PET-MAD proposing the steps. Every other method is a single point on that structure. A barrier is the distance from the Fermi level to the film's band edge, extrapolated to its outermost cations along the straight line of the electrostatic potential at its middle's atoms, whose slope is the field. In a polar (001) fluorite that line is fitted with a tail from each face, which falls to 31% a plane, so its field is the one that the middle would have without the faces' distortions. r²SCAN+rVV10's edges are those of a crystal that repeats the film's middle, on a Γ-centred mesh and without spin–orbit coupling. Each other method's edges are those, moved by its difference from r²SCAN+rVV10 in the bulk. r²SCAN+rVV10, PBEsol, LDA and RPBE, whose gaps are too small, are each self-consistent in the whole stack, as is TASK, whose gap is wider. The values with HSE06's edges keep r²SCAN+rVV10's potential and Fermi level in the stack. The polarisation is the Berry phase of the crystal that repeats the middle, and the displacement field adds the electrons' response to the film's field, by PBEsol's optical permittivity. A layer's offset is null where it lacks a fifth or more of the bulk's anions. A contact is a pair within 1.2 times the sum of its covalent radii, and isn't a bond where anions lie between two metals.", "known_errors": "These ideal interfaces miss our marks against measured ones, which are rough, oxidised and full of defects. Our 52 barriers with HSE06's edges are a mean of 0.6 eV (28%) off, counting three that we couldn't calculate as wholly wrong, and their changes between electrodes 0.47 eV (94%), with 71% of signs right. In GaN the Fermi level always came out too near the valence band, by up to 1.2 eV. In our own tests, HSE06 in the whole stack differed from its edges alone by a mean of 0.15 eV, and by up to 0.7 (25%). An electrode twice as thick moved two stacks' barriers by up to 0.07 eV (3%), and Quantum ESPRESSO matched VASP's PBEsol barriers to a mean of 0.01 eV (under 1%). The barriers' changes on switching also miss our mark. Eight are a mean of 0.7 eV (130%) from measured ones, which is worse than guessing no change. SrRuO₃'s screening length on BaTiO₃ is 2.1 and 3.4 times two measured ones. An electrode twice as thick moved two stacks' changes by 0.05 eV (14 and 10%). The four built-in voltages that we checked against measurements were a mean of 1.3 V (about 190%) off, and two had the wrong sign. These energies have no measured values to be checked against. Faces of nearly the same energy can have very different barriers, and the search can miss a lower one. Between HfO₂, Hf₀.₅Zr₀.₅O₂ and ZrO₂ on one electrode, beyond the usual shift between those films, 30% of the barriers differed by over 0.25 eV (14% of their mean), and the worst by 2.5 eV, which can reverse the change on switching. So such a difference may come from the face that was found, and not from the film or electrode.", "numerical_checks": {"polarised_upwards": "The relaxation took 5 DFT points, and left a largest force of 0.013 eV/Å. A single point with spin ended with no moment over 0.05 µB. A finer k-mesh moves PBEsol's barriers by up to 0.006 eV (0.1% of its gap), and the voltage across the film from -0.409 to -0.411 V (by 0%).", "polarised_downwards": "The relaxation took 5 DFT points, and left a largest force of 0.022 eV/Å. A single point with spin ended with no moment over 0.05 µB. A finer k-mesh moves PBEsol's barriers by up to 0.008 eV (0.2% of its gap), and the voltage across the film from -0.785 to -0.771 V (by 2%)."}, "the_film's_bulk": {"lattice": "stress-free", "atoms_in_its_cell": 12, "that_cell's_r²SCAN+rVV10_edges_A": [5.245, 5.035, 5.057], "angles_deg": [90.0, 90.0, 90.0], "gaps_eV": {"r²SCAN+rVV10": 4.59, "PBEsol": 4.03, "LDA": 3.97, "RPBE": 4.14, "TASK": 5.33, "HSE06": 5.75}, "the_polar_phase's_r²SCAN+rVV10_polarisation_across_the_film_uC_per_cm2": 31.9, "its_PBEsol_optical_permittivity": 5.31}, "the_electrodes": {"crystal": "hcp Ru", "face": "Ru(0001)", "r²SCAN+rVV10_bulk_a_b_c_A": [2.699, 2.699, 4.255], "principal_strains_to_fit_the_film_percent": [2.6, -0.1], "atomic_planes": 6, "atoms_in_its_first_plane": {"Ru": 7}}, "on_switching": {"about": "Each polarity has its own lowest interfaces, so these include any change in their bonding or registry, which a real electrode may not follow. The effective screening length is ε₀ times the barrier's change over the displacement field's, and is negative where that bonding outweighs the imperfect screening.", "the_bottom_electrode": {"electron_barrier_with_the_polarisation_pointing_away_less_towards_it_eV": {"r²SCAN+rVV10": -0.29, "PBEsol": -0.26, "LDA": -0.25, "RPBE": -0.26, "TASK": -0.3, "the_methods_agree_in_sign": "yes", "PBEsol_on_a_finer_k-mesh": -0.25}, "r²SCAN+rVV10_effective_screening_length_A": -0.037}, "the_top_electrode": {"electron_barrier_with_the_polarisation_pointing_away_less_towards_it_eV": {"r²SCAN+rVV10": -0.12, "PBEsol": -0.12, "LDA": -0.12, "RPBE": -0.13, "TASK": -0.13, "the_methods_agree_in_sign": "yes", "PBEsol_on_a_finer_k-mesh": -0.11}, "r²SCAN+rVV10_effective_screening_length_A": -0.015}, "built-in_voltage_as_the_top's_electron_barrier_less_the_bottom's_interpolated_to_no_displacement_field_V": {"r²SCAN+rVV10": -0.62, "PBEsol": -0.55, "LDA": -0.54, "RPBE": -0.56, "TASK": -0.7, "the_methods_agree_in_sign": "yes"}, "mean_of_the_two_electron_barriers_upwards_less_downwards_eV": {"r²SCAN+rVV10": -0.08, "PBEsol": -0.07, "LDA": -0.07, "RPBE": -0.07, "TASK": -0.09, "the_methods_agree_in_sign": "yes"}, "energy_polarised_upwards_less_downwards_J_per_m2": {"r²SCAN+rVV10": 0.1, "PBEsol": 0.07, "LDA": 0.05, "RPBE": 0.09, "the_methods_agree_in_sign": "yes", "PBEsol_on_a_finer_k-mesh": 0.06}, "r²SCAN+rVV10_voltage_on_the_top_electrode_that_would_make_both_equally_stable_to_first_order_V": -0.14}, "what_the_change_does": {"about": "These are against the same capacitor with no change. The changed face was searched afresh, so they include any change in its reconstruction or registry, which can outweigh a small change's own effect.", "without_the_change": "It stays polar, with 109% of the bulk's polarisation across its middle.", "polarised_upwards": {"outcome": "It stays polar, with 84% of the bulk's polarisation across its middle.", "shift_of_the_top's_electron_barrier_eV": {"r²SCAN+rVV10": -0.74, "PBEsol": -0.65, "LDA": -0.64, "RPBE": -0.66, "TASK": -0.83, "the_methods_agree_in_sign": "yes"}}, "polarised_downwards": {"outcome": "It stays polar, with 128% of the bulk's polarisation across its middle.", "shift_of_the_top's_electron_barrier_eV": {"r²SCAN+rVV10": -0.65, "PBEsol": -0.58, "LDA": -0.57, "RPBE": -0.6, "TASK": -0.74, "the_methods_agree_in_sign": "yes"}}}, "polarised_upwards": {"outcome": "It stays polar, with 84% of the bulk's polarisation across its middle.", "between_the_outermost_cation_planes_A": 14.79, "barriers_at_the_bottom_and_top_eV": {"HSE06's edges on r²SCAN+rVV10's line-up": {"for_electrons": [2.18, 1.71], "for_holes": [3.56, 4.03]}, "r²SCAN+rVV10": {"for_electrons": [1.76, 1.29], "for_holes": [2.83, 3.3]}, "PBEsol": {"for_electrons": [1.51, 1.1], "for_holes": [2.51, 2.92]}, "LDA": {"for_electrons": [1.45, 1.05], "for_holes": [2.52, 2.92]}, "RPBE": {"for_electrons": [1.57, 1.15], "for_holes": [2.56, 2.98]}, "TASK": {"for_electrons": [2.12, 1.58], "for_holes": [3.2, 3.74]}, "PBEsol_on_a_finer_k-mesh": {"for_electrons": [1.5, 1.09], "for_holes": [2.52, 2.93]}}, "upward_field_in_the_film_MV_per_cm": {"r²SCAN+rVV10": -3.2, "PBEsol": -2.8, "LDA": -2.8, "RPBE": -2.8, "TASK": -3.7}, "r²SCAN+rVV10_in_the_middle": {"upward_polarisation_of_its_structure_at_no_field_uC_per_cm2": 26.9, "upward_displacement_field_uC_per_cm2": 25.4, "strain_across_the_film_percent": 0.2}, "r²SCAN+rVV10_cation_planes_from_the_bottom": {"height_A": [0.0, 2.97, 5.92, 8.88, 11.83, 14.79], "cations'_offset_above_their_layer's_anions_A": [0.13, 0.15, 0.15, 0.15, 0.14, 0.1], "that_offset_in_the_bulk_A": [0.17, 0.17, 0.17, 0.17, 0.17, 0.17], "states_at_the_Fermi_level_per_eV_and_cation": [0.09, 0.0053, 0.00029, 0.00031, 0.0072, 0.13], "nearest_phase_of_each_layer": ["polar upwards", "polar upwards", "polar upwards", "polar upwards", "polar upwards", "polar upwards, but distorted"], "cations'_mean_Bader_charge_e": [2.56, 2.67, 2.67, 2.67, 2.67, 2.39]}, "r²SCAN+rVV10_interfaces": {"bottom": {"outermost_cations_to_the_electrode's_first_plane_A": 2.86, "that_plane's_buckling_A": 0.15, "outermost_non-metals'_heights_beyond_those_cations_A": {"O": [0.69, 0.76, 0.79, 0.94]}, "contacts_from_the_film_to_the_electrode": [{"pair": "O–Ru", "per_nm2": 11.0, "shortest_and_mean_A": [1.99, 2.18]}, {"pair": "Zr–Ru", "per_nm2": 17.7, "shortest_and_mean_A": [2.91, 3.41]}, {"pair": "Hf–Ru", "per_nm2": 15.5, "shortest_and_mean_A": [2.98, 3.41]}], "Bader_charge_of_the_electrode's_nearer_half_e_per_nm2": 1.27, "outermost_non-metals'_mean_Bader_charges_e": {"O": -1.25}, "search": "Of 192 structures relaxed on PET-MAD, no other was distinct and low enough to try in DFT."}, "top": {"outermost_cations_to_the_electrode's_first_plane_A": 2.67, "that_plane's_buckling_A": 0.38, "outermost_non-metals'_heights_beyond_those_cations_A": {"O": [0.14, 0.4, 1.05, 1.17]}, "contacts_from_the_film_to_the_electrode": [{"pair": "O–Mo", "per_nm2": 17.7, "shortest_and_mean_A": [2.16, 2.26]}, {"pair": "Zr–Mo", "per_nm2": 19.9, "shortest_and_mean_A": [2.83, 3.36]}, {"pair": "Hf–Mo", "per_nm2": 17.7, "shortest_and_mean_A": [2.92, 3.29]}], "Bader_charge_of_the_electrode's_nearer_half_e_per_nm2": 1.08, "outermost_non-metals'_mean_Bader_charges_e": {"O": -1.31}, "search": "PET-MAD relaxed 192 structures, and DFT tried 4. In J/m² over the chosen one they had 0.00, 0.14, 0.14, 0.17 in r²SCAN+rVV10, roughly, and 0.00, 0.13, 0.13, 0.21 on PET-MAD."}}, "r²SCAN+rVV10_structure": {"formula": "O48Hf12Zr12Mo7Ru35", "cell_A": [[-3.486, 6.227, 0.0], [-7.27, 0.0, 0.0], [0.779, 0.499, 30.869]], "only_these_atoms_are_printed": "those from 0.7 Å inside the outermost cations' planes to 3.7 Å outside", "atoms_x_y_z_A": "Ru -5.80 2.95 -2.92; Ru -7.84 4.69 -2.91; Ru -3.78 1.15 -2.89; Ru -6.30 0.38 -2.86; Ru -1.17 2.00 -2.85; Ru -3.25 3.84 -2.80; Ru -5.32 5.59 -2.77; O -7.81 4.44 -0.94; O -1.09 1.62 -0.79; O -5.66 1.07 -0.76; O -3.30 4.18 -0.69; O -5.47 5.34 -0.40; Hf -3.54 6.18 -0.09; Zr -5.20 3.18 -0.08; Zr -7.35 6.21 -0.04; Hf -8.95 3.23 0.21; O -3.54 2.01 0.56; O -5.04 5.48 14.14; Hf -6.70 4.31 14.65; Zr -3.27 4.33 14.77; Zr -1.01 1.30 14.88; Hf -4.88 1.33 14.89; O -8.61 3.56 14.93; O -6.58 0.08 15.20; O -5.03 3.45 15.84; O -2.95 1.56 15.96; Mo -8.23 4.06 17.27; Mo -10.17 5.99 17.33; Mo -3.53 3.12 17.50; Mo -4.02 0.37 17.51; Mo -6.15 2.36 17.51; Mo -5.45 4.89 17.51; Mo -1.53 1.40 17.65"}}, "polarised_downwards": {"outcome": "It stays polar, with 128% of the bulk's polarisation across its middle.", "between_the_outermost_cation_planes_A": 14.72, "barriers_at_the_bottom_and_top_eV": {"HSE06's edges on r²SCAN+rVV10's line-up": {"for_electrons": [2.47, 1.59], "for_holes": [3.29, 4.16]}, "r²SCAN+rVV10": {"for_electrons": [2.05, 1.17], "for_holes": [2.55, 3.43]}, "PBEsol": {"for_electrons": [1.76, 0.98], "for_holes": [2.27, 3.05]}, "LDA": {"for_electrons": [1.71, 0.93], "for_holes": [2.27, 3.05]}, "RPBE": {"for_electrons": [1.83, 1.03], "for_holes": [2.31, 3.12]}, "TASK": {"for_electrons": [2.42, 1.44], "for_holes": [2.91, 3.89]}, "PBEsol_on_a_finer_k-mesh": {"for_electrons": [1.76, 0.98], "for_holes": [2.27, 3.05]}}, "upward_field_in_the_film_MV_per_cm": {"r²SCAN+rVV10": -5.9, "PBEsol": -5.3, "LDA": -5.3, "RPBE": -5.5, "TASK": -6.7}, "r²SCAN+rVV10_in_the_middle": {"upward_polarisation_of_its_structure_at_no_field_uC_per_cm2": -40.9, "upward_displacement_field_uC_per_cm2": -43.7, "strain_across_the_film_percent": -0.1}, "r²SCAN+rVV10_cation_planes_from_the_bottom": {"height_A": [0.0, 2.93, 5.87, 8.82, 11.77, 14.72], "cations'_offset_above_their_layer's_anions_A": [-0.26, -0.21, -0.21, -0.21, -0.21, -0.23], "that_offset_in_the_bulk_A": [-0.17, -0.17, -0.17, -0.17, -0.17, -0.17], "states_at_the_Fermi_level_per_eV_and_cation": [0.13, 0.0063, 0.00035, 0.00024, 0.0044, 0.09], "nearest_phase_of_each_layer": ["polar downwards, but distorted", "polar downwards", "polar downwards", "polar downwards", "polar downwards", "polar downwards"], "cations'_mean_Bader_charge_e": [2.5, 2.67, 2.67, 2.67, 2.67, 2.51]}, "r²SCAN+rVV10_interfaces": {"bottom": {"outermost_cations_to_the_electrode's_first_plane_A": 2.76, "that_plane's_buckling_A": 0.16, "outermost_non-metals'_heights_beyond_those_cations_A": {"O": [-0.39, 0.62, 0.7, 0.76]}, "contacts_from_the_film_to_the_electrode": [{"pair": "O–Ru", "per_nm2": 6.6, "shortest_and_mean_A": [2.04, 2.09]}, {"pair": "Zr–Ru", "per_nm2": 17.7, "shortest_and_mean_A": [2.93, 3.37]}, {"pair": "Hf–Ru", "per_nm2": 13.3, "shortest_and_mean_A": [2.94, 3.25]}], "Bader_charge_of_the_electrode's_nearer_half_e_per_nm2": -0.83, "outermost_non-metals'_mean_Bader_charges_e": {"O": -1.27}, "search": "PET-MAD relaxed 192 structures, and DFT tried 4. In J/m² over the chosen one they had 0.00, 0.05, 0.06, 0.30 in r²SCAN+rVV10, roughly, and 0.00, 0.02, 0.09, 0.31 on PET-MAD."}, "top": {"outermost_cations_to_the_electrode's_first_plane_A": 2.84, "that_plane's_buckling_A": 0.33, "outermost_non-metals'_heights_beyond_those_cations_A": {"O": [0.53, 0.87, 1.2, 1.29]}, "contacts_from_the_film_to_the_electrode": [{"pair": "O–Mo", "per_nm2": 19.9, "shortest_and_mean_A": [2.18, 2.26]}, {"pair": "Hf–Mo", "per_nm2": 15.5, "shortest_and_mean_A": [2.96, 3.36]}, {"pair": "Zr–Mo", "per_nm2": 15.5, "shortest_and_mean_A": [3.03, 3.38]}], "Bader_charge_of_the_electrode's_nearer_half_e_per_nm2": 2.65, "outermost_non-metals'_mean_Bader_charges_e": {"O": -1.3}, "search": "PET-MAD relaxed 192 structures, and DFT tried 4. In J/m² over the chosen one they had 0.00, 0.15, 0.16, 0.16 in r²SCAN+rVV10, roughly, and 0.00, 0.11, 0.12, 0.13 on PET-MAD."}}, "r²SCAN+rVV10_structure": {"formula": "O48Hf12Zr12Ru35Mo7", "cell_A": [[-3.486, 6.227, 0.0], [-7.27, 0.0, 0.0], [1.111, 3.138, 30.864]], "only_these_atoms_are_printed": "those from 0.7 Å inside the outermost cations' planes to 3.7 Å outside", "atoms_x_y_z_A": "Ru -8.20 2.17 -2.83; Ru -6.10 0.40 -2.80; Ru -5.52 3.01 -2.79; Ru -2.91 3.89 -2.77; Ru -3.46 1.30 -2.74; Ru -7.64 4.84 -2.72; Ru -4.84 5.82 -2.67; O -5.70 2.85 -0.76; O -7.78 4.48 -0.70; O -4.22 6.12 -0.62; Hf -5.85 4.86 -0.08; Zr -9.68 4.92 -0.06; Zr -7.52 1.97 0.01; Hf -4.01 1.95 0.13; O -2.12 2.68 0.39; O -5.72 0.73 0.57; O -7.39 4.24 14.21; Hf -1.82 3.01 14.56; Zr -5.58 3.07 14.69; Zr -6.88 6.22 14.72; O -5.21 0.93 14.87; Hf -7.20 0.06 14.90; O -5.12 5.05 15.25; O -7.41 2.02 15.59; O -9.66 4.60 15.91; O -2.91 1.79 16.01; Mo -5.48 5.01 17.43; Mo -1.34 1.46 17.50; Mo -3.45 3.28 17.50; Mo -6.18 2.30 17.56; Mo -8.06 4.24 17.56; Mo -4.03 0.70 17.61; Mo -10.09 5.83 17.76"}}, "run_times": ["r²SCAN+rVV10 relaxation of the film's bulk crystal in VASP (12 atoms): 830 s on 32 vCPUs (AMD EPYC).", "r²SCAN+rVV10, PBEsol, LDA, RPBE, TASK band edges of the film's bulk crystal in VASP (12 atoms): 117 s on 32 vCPUs (AMD EPYC).", "HSE06 band edges of the film's bulk crystal in VASP (12 atoms): 3,415 s on 32 vCPUs (AMD EPYC).", "r²SCAN+rVV10 Berry phases and PBEsol optical permittivity of the film's bulk crystal in VASP (12 atoms): 938 s on 32 vCPUs (AMD EPYC).", "r²SCAN+rVV10 relaxation of an electrode's bulk crystal in VASP (2 atoms): 217 s on 16 vCPUs (AMD EPYC).", "search for an interface's structure with the learned potential PET-MAD, 4 runs (78 atoms): 348 to 454 s each on 32 vCPUs (AMD EPYC).", "first relaxation of a capacitor with the learned potential PET-MAD, 15 runs (90 to 114 atoms): 13 to 27 s each on 8 vCPUs (AMD EPYC, Intel Xeon).", "r²SCAN+rVV10 relaxation of a capacitor in VASP, with steps from PET-MAD, 15 runs (90 to 114 atoms): 1,007 to 2,944 s each on 32 vCPUs (AMD EPYC, Intel Xeon).", "r²SCAN+rVV10 single point of a capacitor in VASP, with Bader charges by critic2, 3 runs (114 atoms): 644 to 926 s each on 32 vCPUs (AMD EPYC, Intel Xeon).", "PBEsol, LDA, RPBE single points of a capacitor in VASP, 3 runs (114 atoms): 791 to 1,004 s each on 32 vCPUs (AMD EPYC, Intel Xeon).", "PBEsol single point of a capacitor in VASP, 3 runs (114 atoms): 683 to 1,480 s each on 32 vCPUs (AMD EPYC, Intel Xeon).", "r²SCAN+rVV10 single point of a capacitor with spin in VASP, 3 runs (114 atoms): 1,722 to 2,098 s each on 32 vCPUs (AMD EPYC, Intel Xeon).", "TASK single point of a capacitor in VASP, 3 runs (114 atoms): 727 to 1,021 s each on 32 vCPUs (AMD EPYC, Intel Xeon).", "r²SCAN+rVV10 band edges and Berry phase of a crystal that repeats the film's middle in VASP, 3 runs (12 atoms): 73 to 130 s each on 32 vCPUs (AMD EPYC, Intel Xeon)."]}